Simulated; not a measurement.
{"formula": "KAuI2", "space_group": "R-3m", "property": "spin–orbit splittings at the band edges", "method": {"name": "r²SCAN with spin–orbit coupling", "program": "dft", "known_error": "In our tests on 11 semiconductors with no atom heavier than tellurium, r²SCAN's split-off energies were typically 5% under the measured ones (in Carrier and Wei, arXiv:cond-mat/0403409), while its gaps are usually too narrow, and its spin splittings have had only one test against measurement (Sakano et al., arXiv:1205.3005)."}, "notes": ["The bands, and so the gap, were made self-consistent with spin–orbit coupling, with no atom moved.", "The crystal has an inversion, which with time reversal keeps every level twofold, so no band's spins are split.", "Coordinates of k are in the reciprocal axes of the conventional cell.", "The remaining notes are on the crystal's structure and ground state.", "In our tests on compounds of Rh, Ir, Pd, Pt or Au with oxygen or a halogen, the gap in r²SCAN+rVV10 was typically 30 to 50% narrower than HSE06's, which may itself be too wide.", "With spin–orbit coupling a gap in r²SCAN+rVV10 is usually too narrow, so it needn't be nearer the real one than the gap without."], "values": {"r²SCAN_gap_without_the_coupling_eV": 3.36, "r²SCAN_gap_with_the_coupling_eV": 2.98, "valence_top_at": "zone-boundary point k = (0, 0, 1.5)", "conduction_bottom_at": "Γ", "valence_spin_splitting_meV": 0, "valence_spin_splitting_coefficient_α_eV_Å": 0, "conduction_spin_splitting_meV": 0, "conduction_spin_splitting_coefficient_α_eV_Å": 0}, "structure": {"cell": {"a": 5.335, "c": 25.043}, "sites": [["K", "3a", 0, 0, 0], ["Au", "3b", 0, 0, 0.5], ["I", "6c", 0, 0, 0.3982]], "relaxed_in": "r²SCAN+rVV10", "starting_structure": "a calculated one from the Alexandria database"}, "ground_state": {"method": "r²SCAN+rVV10", "program": "dft", "energy_above_hull_meV_per_atom": 158, "magnetic_order": "none"}, "notes_on_the_results": {"notes": ["Without the coupling, neither edge is a threefold level that lies clear of the other bands, so no split-off energy is given."]}, "run_times": {"this_property": ["r²SCAN single point, 2 runs (4 atoms): 5 s (49 k-points) and 9 s (196 k-points) on 4 vCPUs (Intel Xeon).", "r²SCAN single point with band energies, 2 runs (4 atoms, 49 k-points): 6 s (bands at 6 k-points) and 10 s (bands at 35 k-points) on 4 vCPUs (Intel Xeon).", "r²SCAN+SOC single point with band energies (4 atoms, 49 k-points, with a search for the band edges over many further k-points): 6 s on 16 vCPUs (Intel Xeon).", "Together these used 3.6 vCPU-minutes."]}}